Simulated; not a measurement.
{"subject": "Diffusion of one Mo adatom on Al(111) with In in a quarter of its top layer", "series": ["Adatoms on Al(111) with In in a quarter of its top layer, in which the adatom changes", "Mo adatoms on Al(111), with a solute in a quarter of its top layer, in which the solute changes"], "substrate": "The cell has Al₆₀In₄ and one adatom, in 11.28 × 11.28 Å at 60°, and is 22.4 Å high. It was cut from the fcc crystal (a = 3.990 Å in r²SCAN+rVV10), with close-packed rows along x, and its lowest 32 atoms are held. The added element's arrangement is a chosen model, p(2×2), and wasn't compared with others, such as mixed, clustered or misfitted ones. The clean slab was relaxed in each semilocal method, also from one random shake, which found nothing lower by over 0.02 eV. No other reconstruction was tried, whatever the real face does.", "method": {"r²SCAN+rVV10": "Plane-wave PAW in the DFT code, with a cutoff of 450 eV (the middle of a smooth one), 3 × 3 k-points centred on Γ, Gaussian smearing of 0.15 eV extrapolated to zero, and a dipole correction. Spin is collinear, with a free moment. Each site and saddle is converged to 0.03 eV/Å on DFT's own forces, and each saddle's DFT curvature along its path is negative or nearly zero, unless a doubt says otherwise. Forces had an SCF tolerance of 1e-6 eV an atom, which is looser than the default. Each energy had the default, and the program's search for lower electronic states.", "PBEsol": "Converged in the same way at its own lattice constant (+0.6%), with a cutoff of 420 eV. r²SCAN+rVV10's points didn't give its barriers, so it had a search of its own, from those paths.", "RPBE": "Converged in the same way at its own lattice constant (+1.9%), with a cutoff of 420 eV. Its points began at r²SCAN+rVV10's, and it had no search of its own for other sites or paths.", "search": "The learned potential PET-MAD-S v1.6.0, corrected to this case's 43 r²SCAN+rVV10 points, proposed the structures. From 8 unlike places it found 3 sites and traced 3 paths between sites, and 5 exchanges with one surface atom, of which DFT followed the lowest if it came within about 0.6 eV of the hops. Every energy here is DFT's, but which sites a saddle joins, and the stability of each point in other directions, rest on that corrected potential.", "left_out": "The energies have no zero-point or thermal part, and no spin–orbit coupling. The cell is neutral, and the surface has no defects but those named."}, "known_errors": ["No measurement on a strained, capped, alloyed or partly covered metal was compared. Against 87 measured barriers on flat faces, mostly of metals, r²SCAN+rVV10's median error is 26% (0.08 eV), more often too high than too low, which misses our mark of 20%. Between cases that share an adatom or a substrate and differ by over 0.1 eV, it has the right order in 169 of 186 pairs, with a mean error of 47% of the mean difference. The measurements have errors too, and those of different laboratories sometimes differ severalfold. On the 67 that all three have, the median errors are 25% in r²SCAN+rVV10, 26% in PBEsol and 19% in RPBE.", "Against 26 measured adsorption energies of metal atoms, nearly all on metals, r²SCAN+rVV10's median error is 26% (0.53 eV; always guessing the measured median gives 15%), and it binds too strongly in 21. That misses our mark of 10%.", "A harder search from other starts, begun on another potential, was made for 24 random cases of this sort. It changed none of 31 barriers by over 0.03 eV, and 2 more had a value in only one of the searches. Rearranged structures are only met by chance, and it met one over 0.1 eV below the usual search's lowest in 1 of those cases. In one its lowest site was 1.6 eV (20%) higher.", "In 15 random cases on flat metals, two more layers with a finer k-mesh and more vacuum changed barriers by a mean of 0.01 eV (2% of their mean size) and at most 0.03 eV, and adsorption energies by a mean of 0.04 eV (1% or less of their mean size) and at most 0.14 eV. In 1 case the larger cell gave no barrier. In one more the two cells' lowest sites were unlike structures, 2.8 eV apart.", "In 11 random cases on flat metals, a wider cell changed barriers by a mean of 0.01 eV (3% of their mean size) and at most 0.07 eV, and adsorption energies by a mean of 0.04 eV (1% of their mean size) and at most 0.11 eV. In one more the two cells' lowest sites were unlike structures, 1.1 eV apart."], "meanings": "An adsorption energy is from the clean slab and the free atom, and is negative where the atom binds. A barrier for hopping is the highest saddle on the lowest route that was found from the adatom's lowest site to a copy of it, less that site's energy. A structure counts as rearranged, and not as a site, if an atom of the slab has left its place, or if the adatom lies over 2 Å below where it would touch the slab from above (by covalent radii). In an exchange the adatom takes a surface atom's place, and that atom becomes the adatom. Its barrier also counts from the lowest site.", "doubts": ["Some of these results are doubtful; see the notes after them."], "energies_eV": {"barrier for hopping, in the easiest direction": {"r²SCAN+rVV10": 0.726, "PBEsol": 0.687, "RPBE": 0.763}, "barrier for exchange with a surface atom": {"r²SCAN+rVV10": 0.732, "RPBE": 0.764}, "adsorption energy": {"r²SCAN+rVV10": -3.509, "PBEsol": -4.61, "RPBE": -3.496}, "energy after an exchange, from the adatom's lowest site": {"r²SCAN+rVV10": -2.783}, "adsorption energy in the rearranged structure": {"r²SCAN+rVV10": -5.647}}, "not_found": ["PBEsol has no barrier for exchange with a surface atom, as it didn't converge on a saddle at the top of the path."], "agreement_between_methods": ["The barrier for hopping spans 0.076 eV among these 3 methods, or 10% of their mean size.", "The adsorption energy spans 1.114 eV among these 3 methods, or 29% of their mean size.", "Of the easiest hop and exchange, the two lie within 0.02 eV in r²SCAN+rVV10 and RPBE.", "They agree on the sign of each energy that more than one of them gives."], "rates_per_second": {"about": "At 25, 100, 250 and 400 °C, for crossing one copy of that saddle from the site that its barrier counts from, by transition-state theory with no tunnelling or recrossing. The prefactors haven't been checked against measurements, and an error of 0.1 eV in a barrier changes a rate 49-fold at 25 °C and 5.6-fold at 400 °C.", "hopping, in the easiest direction": {"prefactor": "6.2e12, 7.8e12, 1.1e13, 1.4e13 (assumed to be kT/h, so these rates may be tenfold off or more)", "r²SCAN+rVV10": "3.3e0, 1.2e3, 1.1e6, 5.1e7", "PBEsol": "1.5e1, 4.1e3, 2.6e6, 1.0e8", "RPBE": "7.9e-1, 3.9e2, 4.9e5, 2.7e7", "fastest_over_slowest": "19, 11, 5.4, 3.7"}, "exchange with a surface atom": {"prefactor": "6.2e12, 7.8e12, 1.1e13, 1.4e13 (assumed to be kT/h, so these rates may be tenfold off or more)", "r²SCAN+rVV10": "2.6e0, 1.0e3, 9.7e5, 4.6e7", "RPBE": "7.6e-1, 3.7e2, 4.8e5, 2.7e7", "fastest_over_slowest": "3.5, 2.7, 2, 1.7"}}, "routes_in_r²SCAN+rVV10": {"barrier for hopping, in the easiest direction": "Routes of this height span the whole plane. On the corrected potential one of them has 4 moves, of 1.7, 1.6, 1.6 and 1.7 Å, and advances by (-5.6, 0.0) Å.", "barrier for exchange with a surface atom": "On the corrected potential the In atom that is pushed out ends 5.8 Å from where the adatom was."}, "sites_and_saddles_in_r²SCAN+rVV10": {"lowest site": {"place": "an hcp hollow (above an atom of the second layer)", "nearest_neighbours_A": "3 Al at 2.52, 3 In at 3.02", "height_over_the_clean_slab's_outermost_atom_A": 0.58, "most_displaced_atom_of_the_slab": "In, by 0.35 Å", "adatom's_Hirshfeld_moment_muB": 1.86, "cell's_moment_muB": 2.11, "change_in_the_work_function_eV": -0.11, "atoms_around_the_adatom_A": "Mo 0.00 0.00 0.00; Al -1.51 0.87 -1.83; Al 0.00 -1.74 -1.83; Al 1.51 0.87 -1.83; In -2.60 -1.50 -0.34; In 2.60 -1.50 -0.34; In 0.00 3.00 -0.34; Al 0.00 0.00 -4.08"}, "saddle of the hop": {"energy_over_the_lowest_site_eV": 0.726, "nearest_neighbours_A": "1 Al at 2.35, 1 Al at 2.73, 1 Al at 2.82, 1 Al at 2.86, 1 In at 2.89, 1 In at 2.98", "height_over_the_clean_slab's_outermost_atom_A": 0.45, "most_displaced_atom_of_the_slab": "Al, by 0.74 Å", "adatom's_Hirshfeld_moment_muB": 1.68, "cell's_moment_muB": 1.78, "change_in_the_work_function_eV": -0.1, "adatom's_rough_share_of_the_motion_along_the_path": 0.31, "atoms_around_the_adatom_A": "Mo 0.00 0.00 0.00; Al 0.41 -0.32 -2.29; Al -2.31 0.13 -1.44; Al 1.29 2.11 -1.35; Al -1.05 -2.35 -1.23; In -1.34 2.56 -0.11; In 1.68 -2.45 -0.12; Al 2.99 -0.11 -1.40"}, "saddle of the exchange": {"energy_over_the_lowest_site_eV": 0.732, "nearest_neighbours_A": "1 Al at 2.34, 1 Al at 2.71, 1 Al at 2.83, 1 In at 2.87, 1 Al at 2.91, 1 In at 2.97", "height_over_the_clean_slab's_outermost_atom_A": 0.43, "most_displaced_atom_of_the_slab": "Al, by 0.76 Å", "adatom's_Hirshfeld_moment_muB": 1.63, "cell's_moment_muB": 1.73, "change_in_the_work_function_eV": -0.08, "adatom's_rough_share_of_the_motion_along_the_path": 0.29, "atoms_around_the_adatom_A": "Mo 0.00 0.00 0.00; Al 0.10 -0.57 -2.27; Al 1.08 2.03 -1.42; Al -2.47 -0.05 -1.38; In -1.52 2.44 -0.10; Al 2.61 -0.25 -1.25; In 1.32 -2.66 -0.09; Al -1.42 -2.63 -1.36"}, "end of the exchange": {"energy_over_the_lowest_site_eV": -2.783, "nearest_neighbours_A": "1 Al at 2.62, 2 Al at 2.63, 2 Al at 2.74, 4 Al at 2.75", "height_over_the_clean_slab's_outermost_atom_A": -1.43, "most_displaced_atom_of_the_slab": "In, by 3.67 Å, with its neighbours 1 Al at 2.94, 2 Al at 3.02, 2 In at 3.36 Å", "adatom's_Hirshfeld_moment_muB": 0.0, "change_in_the_work_function_eV": -0.02, "atoms_around_the_adatom_A": "Mo 0.00 0.00 0.00; Al 0.00 1.62 -2.07; Al -1.40 -0.80 -2.08; Al 1.40 -0.80 -2.08; Al -1.38 -2.36 0.22; Al 1.38 -2.36 0.22; Al -1.37 2.36 0.28; Al 1.37 2.36 0.28; Al 2.74 0.01 0.26; Al -2.74 0.01 0.26; Al -2.85 1.64 -2.06; Al 2.85 1.64 -2.06; Al 0.00 -3.29 -2.08"}, "other site 1": {"energy_over_the_lowest_site_eV": 0.231, "place": "an fcc hollow (above no atom of the second layer)", "nearest_neighbours_A": "3 Al at 2.56, 3 In at 3.06", "height_over_the_clean_slab's_outermost_atom_A": 0.63, "most_displaced_atom_of_the_slab": "In, by 0.31 Å", "adatom's_Bader_charge_e": -1.28, "adatom's_Hirshfeld_moment_muB": 2.4, "cell's_moment_muB": 2.97, "change_in_the_work_function_eV": -0.11, "atoms_around_the_adatom_A": "Mo 0.00 0.00 0.00; Al -1.48 -0.85 -1.90; Al 1.48 -0.85 -1.90; Al 0.00 1.71 -1.90; In 0.00 -3.03 -0.42; In -2.62 1.52 -0.42; In 2.63 1.52 -0.42"}, "other site 2": {"energy_over_the_lowest_site_eV": 0.706, "nearest_neighbours_A": "1 Al at 2.32, 1 Al at 2.83, 2 Al at 2.84, 1 Al at 2.85, 1 In at 2.93, 1 In at 2.94", "height_over_the_clean_slab's_outermost_atom_A": 0.42, "most_displaced_atom_of_the_slab": "Al, by 0.73 Å", "adatom's_Hirshfeld_moment_muB": 1.06, "cell's_moment_muB": 1.07, "change_in_the_work_function_eV": -0.09, "atoms_around_the_adatom_A": "Mo 0.00 0.00 0.00; Al -0.04 -0.01 -2.32; Al 2.51 0.13 -1.30; Al 1.15 -2.26 -1.29; Al -1.17 2.26 -1.27; Al -2.56 -0.12 -1.26; In 1.47 2.53 -0.03; In -1.46 -2.55 -0.03"}, "rearranged structure": {"energy_over_the_lowest_site_eV": -2.138, "nearest_neighbours_A": "1 Al at 2.63, 2 Al at 2.64, 2 Al at 2.75, 2 Al at 2.76, 2 In at 2.90", "height_over_the_clean_slab's_outermost_atom_A": -1.38, "most_displaced_atom_of_the_slab": "Al, by 2.77 Å, with its neighbours 2 Al at 2.78, 2 Al at 2.79, 2 Al at 2.80, 1 Al at 2.81, 1 Al at 2.86, 1 Al at 2.87, 1 In at 2.88 Å", "adatom's_Hirshfeld_moment_muB": 0.0, "change_in_the_work_function_eV": -0.1, "atoms_around_the_adatom_A": "Mo 0.00 0.00 0.00; Al 1.37 -0.79 -2.10; Al 0.00 1.63 -2.07; Al -1.41 -0.81 -2.07; Al 2.74 0.00 0.19; Al 1.37 -2.37 0.19; Al -2.75 0.02 0.19; Al -1.39 2.38 0.19; In -1.39 -2.40 0.83; In 1.38 2.41 0.83; Al 2.81 1.66 -2.09; Al -0.03 -3.27 -2.09; Al -2.89 1.67 -2.10"}}, "in_the_other_searches": {"PBEsol": {"lowest site": {"place": "an hcp hollow (above an atom of the second layer)", "nearest_neighbours_A": "3 Al at 2.48, 3 In at 2.95", "size_of_the_adatom's_moment_muB": 0.0}, "saddle of the easiest hop": {"place": "0.7 Å from a bridge", "nearest_neighbours_A": "1 Al at 2.35, 1 Al at 2.55, 1 Al at 2.64, 1 In at 2.80, 1 In at 2.94", "size_of_the_adatom's_moment_muB": 0.0}}}, "clean_surface": {"work_function_eV": {"r²SCAN+rVV10": 4.18, "PBEsol": 4.08, "RPBE": 3.89}}, "free_atom": {"moment_muB": {"r²SCAN+rVV10": 6.0, "PBEsol": 6.0, "RPBE": 6.0}}, "notes_on_the_results": {"doubts": ["PBEsol converged on a lower saddle than the one given, which the search's last paths don't include, so it may have missed a lower route.", "PBEsol converged on a lower minimum than the one given, which the search's last paths don't include, so it may have missed a lower site.", "The search met a structure in which the atom has gone beneath the surface, or displaced or reacted with its atoms, and which is 2.14 eV lower in r²SCAN+rVV10 and 2.52 eV lower in PBEsol. So any barriers are those of a metastable adatom, and the barrier to that structure, which wasn't calculated, may be lower.", "The methods give the adatom unlike spins at its lowest site, with 1.9 μB in r²SCAN+rVV10, 0.0 μB in PBEsol and 0.0 μB in RPBE."]}, "run_times": ["r²SCAN+rVV10 relaxation of a bulk metal in the DFT code (1 atoms): 7 s on 8 vCPUs (AMD EPYC).", "r²SCAN+rVV10 relaxation of a clean slab (64 atoms): 98 s on 16 vCPUs (AMD EPYC).", "search for sites and paths on the learned potential PET-MAD-S v1.6.0 (65 atoms): 671 s on 8 vCPUs (Intel Xeon).", "r²SCAN+rVV10 single points that steer the search in the DFT code, 10 runs (65 atoms): 60 to 148 s each on 16 vCPUs (AMD EPYC, AMD EPYC 9755, Intel Xeon, Intel Xeon 6975P-C).", "search for sites and paths on the learned potential PET-MAD-S v1.6.0, corrected to the DFT points so far, 12 runs (65 atoms): 278 to 1,472 s each on 8 vCPUs (AMD EPYC).", "r²SCAN+rVV10 points that settle a minimum, and its search for lower states, in the DFT code, 5 runs (65 atoms): 192 to 251 s each on 16 vCPUs (AMD EPYC).", "r²SCAN+rVV10 points that settle a saddle, and its search for lower states, in the DFT code, 4 runs (65 atoms): 171 to 358 s each on 16 vCPUs (AMD EPYC).", "r²SCAN+rVV10 single point of a clean slab, with the search for lower states, in the DFT code (64 atoms): 115 s on 16 vCPUs (AMD EPYC).", "r²SCAN+rVV10 states of a free atom in the DFT code (1 atoms): 25 s on 8 vCPUs (AMD EPYC).", "PBEsol relaxation of a bulk metal in the DFT code (1 atoms): 5 s on 8 vCPUs (AMD EPYC).", "PBEsol relaxation of a clean slab, 2 runs (64 atoms): 16 to 139 s each on 16 vCPUs (Intel Xeon, Intel Xeon 6975P-C).", "PBEsol single point of a clean slab, with the search for lower states, in the DFT code (64 atoms): 109 s on 16 vCPUs (Intel Xeon 6975P-C).", "PBEsol states of a free atom in the DFT code (1 atoms): 10 s on 8 vCPUs (AMD EPYC).", "PBEsol points that settle a minimum, and its search for lower states, in the DFT code, 6 runs (65 atoms): 79 to 193 s each on 16 vCPUs (AMD EPYC, Intel Xeon).", "PBEsol points that settle a saddle, and its search for lower states, in the DFT code, 7 runs (65 atoms): 90 to 345 s each on 16 vCPUs (AMD EPYC, Intel Xeon).", "PBEsol single points that steer the search in the DFT code, 2 runs (65 atoms): 33 to 104 s each on 16 vCPUs (Intel Xeon, Intel Xeon 6975P-C).", "RPBE relaxation of a bulk metal in the DFT code (1 atoms): 6 s on 8 vCPUs (AMD EPYC).", "RPBE relaxation of a clean slab, 2 runs (64 atoms): 19 to 105 s each on 16 vCPUs (Intel Xeon, Intel Xeon 6975P-C).", "RPBE single point of a clean slab, with the search for lower states, in the DFT code (64 atoms): 91 s on 16 vCPUs (AMD EPYC).", "RPBE states of a free atom in the DFT code (1 atoms): 9 s on 8 vCPUs (AMD EPYC).", "RPBE points that settle a minimum, and its search for lower states, in the DFT code, 2 runs (65 atoms): 199 to 344 s each on 16 vCPUs (AMD EPYC, Intel Xeon).", "RPBE points that settle a saddle, and its search for lower states, in the DFT code, 3 runs (65 atoms): 255 to 448 s each on 16 vCPUs (AMD EPYC)."]}